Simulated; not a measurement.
{"formula": "Hf2ZrZn", "space_group": "P2/m", "property": "electric field gradients and quadrupole couplings", "method": {"name": "r²SCAN", "program": "dft", "known_error": "In our tests on 74 crystals, 83 quadrupole couplings of various elements lay typically 10% from the measured ones, and within 25% four times in five, though small ones can be far off."}, "notes": ["The gradients are for atoms at rest. Vzz is the tensor's principal value of largest size. A coupling is the size of eQVzz/h, for the isotope's tabulated quadrupole moment Q (Stone, IAEA, INDC(NDS)-0833, 2021). A site's number counts its element's sites in the structure's order.", "Spin–orbit coupling is left out, which can move the gradients at and beside Hf. In our tests it moved some heavy elements' by next to nothing, and Bi's in Bi₂Se₃ by over half."], "caution": "Some of these results are doubtful; see the notes after them.", "values": {"sites": {"Hf1": {"Vzz_1e21_V_per_m2": -12.6, "asymmetry": 0.25, "isotope": "177Hf", "quadrupole_coupling_size_MHz": 1031, "highest_NQR_line_MHz": 219}, "Hf2": {"Vzz_1e21_V_per_m2": 9.24, "asymmetry": 0.94, "isotope": "177Hf", "quadrupole_coupling_size_MHz": 753, "highest_NQR_line_MHz": 146}, "Zr": {"Vzz_1e21_V_per_m2": 3.29, "asymmetry": 0.84, "isotope": "91Zr", "quadrupole_coupling_size_MHz": 14.0, "highest_NQR_line_MHz": 3.8}, "Zn": {"Vzz_1e21_V_per_m2": -0.84, "asymmetry": 0.89, "Vzz_axis": "towards a neighbouring Zn", "isotope": "67Zn", "quadrupole_coupling_size_MHz": 2.47, "highest_NQR_line_MHz": 0.665}}}, "structure": {"cell": {"a": 4.976, "b": 3.177, "c": 10.344, "beta": 91.27}, "sites": [["Hf", "2m", 0.2426, 0, 0.3247], ["Hf", "2n", 0.2541, 0.5, 0.5907], ["Zr", "2m", 0.2725, 0, 0.8659], ["Zn", "2n", 0.2175, 0.5, 0.092]], "relaxed_in": "r²SCAN", "starting_structure": "a calculated one from the Alexandria database"}, "ground_state": {"method": "r²SCAN", "program": "dft", "energy_above_hull_meV_per_atom": 34, "magnetic_order": "none"}, "notes_on_the_results": {"notes": ["At Hf1, Hf2 and Zr, a coarser mesh of k-points may change the gradient by up to a quarter, or by 0.04 × 10²¹ V/m² where it is small.", "Where the asymmetry is near 1, Vzz's sign and axis say little."]}, "run_times": {"this_property": ["r²SCAN single point with electric field gradients, 2 runs (8 atoms): 14 s (1,122 k-points) and 69 s (2,448 k-points) on 16 vCPUs."]}}